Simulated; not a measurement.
{"subject": "Diffusion of one H adatom on Rh(111)", "series": ["Adatoms on Rh(111), in which the adatom changes", "H adatoms on metals' close-packed faces, in which the substrate's metal changes"], "substrate": "The cell has Rh₆₄ and one adatom, in 10.69 × 10.69 Å at 60°, and is 22.1 Å high. It was cut from the fcc crystal (a = 3.780 Å in PBEsol), with close-packed rows along x, and its lowest 32 atoms are held. The clean slab was relaxed in each semilocal method, also from one random shake, which found nothing lower by over 0.02 eV. No other reconstruction was tried, whatever the real face does.", "method": {"PBEsol": "Plane-wave PAW in the DFT code, with a cutoff of 510 eV (the middle of a smooth one), 3 × 3 k-points centred on Γ, Gaussian smearing of 0.15 eV extrapolated to zero, and a dipole correction. Sites and saddles were run without spin, unless a test of each found a lower magnetic state. Each site and saddle is converged to 0.03 eV/Å on DFT's own forces, and each saddle's DFT curvature along its path is negative or nearly zero, unless a doubt says otherwise. Forces had an SCF tolerance of 1e-6 eV an atom, which is looser than the default. Each energy had the default, and the program's search for lower electronic states. In a magnetic slab that search keeps the order of the slab's moments.", "r²SCAN+rVV10": "Converged in the same way at its own lattice constant (+0.2%), with a cutoff of 510 eV. Its points began at PBEsol's, and it had no search of its own for other sites or paths.", "RPBE": "Converged in the same way at its own lattice constant (+1.9%), with a cutoff of 510 eV. Its points began at PBEsol's, and it had no search of its own for other sites or paths.", "search": "The learned potential PET-MAD-S v1.6.0, corrected to this case's 11 PBEsol points, proposed the structures. From 6 unlike places it found 2 sites and traced 1 path between sites. Exchange with the surface's atoms isn't covered. Every energy here is DFT's, but which sites a saddle joins, and the stability of each point in other directions, rest on that corrected potential.", "left_out": "The energies have no zero-point or thermal part, and no spin–orbit coupling. The cell is neutral, and the surface has no defects but those named."}, "known_errors": ["Against 87 measured barriers on flat faces, mostly of metals, r²SCAN+rVV10's median error is 26% (0.08 eV), more often too high than too low, which misses our mark of 20%. Between cases that share an adatom or a substrate and differ by over 0.1 eV, it has the right order in 169 of 186 pairs, with a mean error of 47% of the mean difference. The measurements have errors too, and those of different laboratories sometimes differ severalfold. On the 67 that all three have, the median errors are 25% in r²SCAN+rVV10, 26% in PBEsol and 19% in RPBE.", "Against 26 measured adsorption energies of metal atoms, nearly all on metals, r²SCAN+rVV10's median error is 26% (0.53 eV; always guessing the measured median gives 15%), and it binds too strongly in 21. That misses our mark of 10%.", "A harder search from other starts, begun on another potential, was made for 24 random cases of this sort. It changed none of 31 barriers by over 0.03 eV, and 2 more had a value in only one of the searches. Rearranged structures are only met by chance, and it met one over 0.1 eV below the usual search's lowest in 1 of those cases. In one its lowest site was 1.6 eV (20%) higher.", "In 15 random cases on flat metals, two more layers with a finer k-mesh and more vacuum changed barriers by a mean of 0.01 eV (2% of their mean size) and at most 0.03 eV, and adsorption energies by a mean of 0.04 eV (1% or less of their mean size) and at most 0.14 eV. In 1 case the larger cell gave no barrier. In one more the two cells' lowest sites were unlike structures, 2.8 eV apart.", "In 11 random cases on flat metals, a wider cell changed barriers by a mean of 0.01 eV (3% of their mean size) and at most 0.07 eV, and adsorption energies by a mean of 0.04 eV (1% of their mean size) and at most 0.11 eV. In one more the two cells' lowest sites were unlike structures, 1.1 eV apart."], "meanings": "An adsorption energy is from the clean slab and the free atom, and is negative where the atom binds. A barrier for hopping is the highest saddle on the lowest route that was found from the adatom's lowest site to a copy of it, less that site's energy. A structure counts as rearranged, and not as a site, if an atom of the slab has left its place, or if the adatom lies over 2 Å below where it would touch the slab from above (by covalent radii).", "doubts": ["Some of these results are doubtful; see the notes after them."], "energies_eV": {"barrier for hopping, in the easiest direction": {"PBEsol": 0.121, "r²SCAN+rVV10": 0.114, "RPBE": 0.103}, "adsorption energy": {"PBEsol": -3.05, "r²SCAN+rVV10": -2.954, "RPBE": -2.67}}, "agreement_between_methods": ["The barrier for hopping spans 0.018 eV among these 3 methods, or 16% of their mean size.", "The adsorption energy spans 0.380 eV among these 3 methods, or 13% of their mean size.", "They agree on the sign of each energy that more than one of them gives."], "rates_per_second": {"about": "At 25, 100, 250 and 400 °C, for crossing one copy of that saddle from the site that its barrier counts from, by transition-state theory with no tunnelling or recrossing. Every method takes PBEsol's prefactors, which treat the adatom alone, on a held slab, as a quantum harmonic oscillator. The prefactors haven't been checked against measurements, and an error of 0.1 eV in a barrier changes a rate 49-fold at 25 °C and 5.6-fold at 400 °C.", "hopping, in the easiest direction": {"prefactor": "1.4e13, 1.4e13, 1.5e13, 1.5e13 (from vibrations of 23.3, 23.4 and 33.6 THz at the site, and 30.8 and 38.7 THz across the saddle)", "note": "The barrier is under 3 kT from 250 °C in PBEsol, r²SCAN+rVV10 and RPBE. The motion is then no longer by separate hops, and the rate is only a scale.", "PBEsol": "1.3e11, 3.3e11, 9.9e11, 1.8e12", "r²SCAN+rVV10": "1.7e11, 4.1e11, 1.2e12, 2.1e12", "RPBE": "2.6e11, 5.8e11, 1.5e12, 2.5e12", "fastest_over_slowest": "2, 1.8, 1.5, 1.4"}}, "routes_in_PBEsol": {"barrier for hopping, in the easiest direction": "Routes of this height span the whole plane. On the corrected potential one of them has 2 moves, of 1.5 and 1.5 Å, and advances by (-2.7, 0.0) Å."}, "sites_and_saddles_in_PBEsol": {"lowest site": {"place": "an fcc hollow (above no atom of the second layer)", "nearest_neighbours_A": "3 Rh at 1.85", "height_over_the_clean_slab's_outermost_atom_A": 1.0, "most_displaced_atom_of_the_slab": "Rh, by 0.04 Å", "adatom's_Bader_charge_e": -0.14, "adatom's_Hirshfeld_moment_muB": 0.0, "change_in_the_work_function_eV": 0.02, "atoms_around_the_adatom_A": "H 0.00 0.00 0.00; Rh 0.00 1.57 -0.97; Rh 1.36 -0.79 -0.97; Rh -1.36 -0.79 -0.97; Rh 2.69 1.55 -0.99; Rh -2.69 1.55 -0.99; Rh 0.00 -3.10 -0.99; Rh 1.33 0.77 -3.14; Rh -1.34 0.77 -3.14; Rh 0.00 -1.54 -3.14"}, "saddle of the hop": {"energy_over_the_lowest_site_eV": 0.121, "place": "a bridge", "nearest_neighbours_A": "2 Rh at 1.75", "height_over_the_clean_slab's_outermost_atom_A": 1.13, "most_displaced_atom_of_the_slab": "Rh, by 0.04 Å", "adatom's_Bader_charge_e": -0.11, "adatom's_Hirshfeld_moment_muB": 0.0, "change_in_the_work_function_eV": 0.02, "adatom's_rough_share_of_the_motion_along_the_path": 0.99, "atoms_around_the_adatom_A": "H 0.00 0.00 0.00; Rh 0.72 1.16 -1.10; Rh -0.65 -1.20 -1.10; Rh -1.98 1.14 -1.12; Rh 2.06 -1.19 -1.13; Rh -0.63 0.36 -3.27; Rh -0.64 3.46 -1.14; Rh -3.32 -1.18 -1.14; Rh 3.38 1.14 -1.13; Rh 0.71 -3.50 -1.13; Rh 2.04 0.37 -3.28; Rh 0.70 -1.95 -3.28; Rh 2.04 3.45 -1.14; Rh -1.97 -3.49 -1.14"}, "other site 1": {"energy_over_the_lowest_site_eV": 0.031, "place": "an hcp hollow (above an atom of the second layer)", "nearest_neighbours_A": "3 Rh at 1.84", "height_over_the_clean_slab's_outermost_atom_A": 0.99, "most_displaced_atom_of_the_slab": "Rh, by 0.04 Å", "adatom's_Bader_charge_e": -0.12, "adatom's_Hirshfeld_moment_muB": 0.0, "change_in_the_work_function_eV": 0.02, "atoms_around_the_adatom_A": "H 0.00 0.00 0.00; Rh -1.36 0.78 -0.96; Rh 0.00 -1.57 -0.96; Rh 1.36 0.78 -0.96; Rh 0.00 0.00 -3.13; Rh -2.69 -1.55 -0.99; Rh 0.00 3.10 -0.99; Rh 2.69 -1.55 -0.99; Rh -2.67 0.00 -3.14; Rh -1.34 2.31 -3.14; Rh 1.34 2.31 -3.14; Rh -1.34 -2.31 -3.14; Rh 2.67 0.00 -3.14; Rh 1.34 -2.31 -3.14"}}, "clean_surface": {"work_function_eV": {"PBEsol": 5.29, "r²SCAN+rVV10": 5.21, "RPBE": 4.95}, "top_layer's_d_band_centre_from_the_Fermi_level_eV": {"PBEsol": {"Rh": -1.87}}, "largest_Hirshfeld_moment_of_an_atom_muB": {"PBEsol": 0.0, "r²SCAN+rVV10": 0.5, "RPBE": 0.0}}, "free_atom": {"moment_muB": {"PBEsol": 1.0, "r²SCAN+rVV10": 1.0, "RPBE": 1.0}}, "notes_on_the_results": {"doubts": ["The clean slab is magnetic in r²SCAN+rVV10 (up to 0.50 μB on an atom), but not in PBEsol and RPBE. That magnetism may be an error of the functional, which its values then carry."]}, "run_times": ["r²SCAN+rVV10 relaxation of a bulk metal in the DFT code (1 atoms): 9 s on 8 vCPUs (AMD EPYC).", "r²SCAN+rVV10 relaxation of a clean slab (64 atoms): 1,197 s on 16 vCPUs (AMD EPYC).", "PBEsol relaxation of a bulk metal in the DFT code (1 atoms): 8 s on 8 vCPUs (AMD EPYC).", "PBEsol relaxation of a clean slab, 2 runs (64 atoms): 31 to 162 s each on 16 vCPUs (AMD EPYC).", "search for sites and paths on the learned potential PET-MAD-S v1.6.0 (65 atoms): 48 s on 8 vCPUs (AMD EPYC).", "PBEsol single points that steer the search in the DFT code, 2 runs (65 atoms): 48 to 95 s each on 16 vCPUs (AMD EPYC).", "search for sites and paths on the learned potential PET-MAD-S v1.6.0, corrected to the DFT points so far, 5 runs (65 atoms): 75 to 208 s each on 8 vCPUs (AMD EPYC, Intel Xeon).", "PBEsol points that settle a minimum, and its search for lower states, in the DFT code, 2 runs (65 atoms): 214 to 286 s each on 16 vCPUs (AMD EPYC).", "PBEsol points that settle a saddle, and its search for lower states, in the DFT code (65 atoms): 241 s on 16 vCPUs (AMD EPYC).", "PBEsol single point of a clean slab, with the search for lower states, in the DFT code (64 atoms): 205 s on 16 vCPUs (AMD EPYC).", "PBEsol states of a free atom in the DFT code (1 atoms): 8 s on 8 vCPUs (AMD EPYC).", "PBEsol single points for the adatom's vibrations in the DFT code, 2 runs (65 atoms): 116 to 122 s each on 16 vCPUs (AMD EPYC).", "r²SCAN+rVV10 single point of a clean slab, with the search for lower states, in the DFT code (64 atoms): 335 s on 16 vCPUs (AMD EPYC).", "r²SCAN+rVV10 states of a free atom in the DFT code (1 atoms): 43 s on 8 vCPUs (AMD EPYC).", "r²SCAN+rVV10 points that settle a minimum, and its search for lower states, in the DFT code, 2 runs (65 atoms): 297 to 380 s each on 16 vCPUs (AMD EPYC).", "r²SCAN+rVV10 points that settle a saddle, and its search for lower states, in the DFT code (65 atoms): 350 s on 16 vCPUs (AMD EPYC).", "RPBE relaxation of a bulk metal in the DFT code (1 atoms): 8 s on 8 vCPUs (AMD EPYC).", "RPBE relaxation of a clean slab, 2 runs (64 atoms): 42 to 255 s each on 16 vCPUs (AMD EPYC).", "RPBE single point of a clean slab, with the search for lower states, in the DFT code (64 atoms): 245 s on 16 vCPUs (AMD EPYC).", "RPBE states of a free atom in the DFT code (1 atoms): 10 s on 8 vCPUs (AMD EPYC).", "RPBE points that settle a minimum, and its search for lower states, in the DFT code, 2 runs (65 atoms): 264 to 280 s each on 16 vCPUs (AMD EPYC).", "RPBE points that settle a saddle, and its search for lower states, in the DFT code (65 atoms): 268 s on 16 vCPUs (AMD EPYC)."]}